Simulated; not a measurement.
{"property": "capture of carriers at a defect's level", "host": "rutile SnO₂", "formula": "SnO2", "space_group": "P4_2/mnm", "defect": "S on a site of O", "symbol": "S_O", "level": "(+5/+4)", "method": "Every value is calculated by DFT, and not measured, in our plane-wave PAW DFT code. Each is under its method's name: the screened hybrid HSE06; DD-r²SCAN, which is r²SCAN with a share of 1/ε∞ = 0.243 of unscreened exact exchange; the middle-range hybrid HISS; or plain r²SCAN, whose gap is too narrow. The cell has 120 sites, on r²SCAN's lattice, with one mean-value k-point and smooth cutoffs centred on 510 eV (HSE06 and HISS) and 540 eV (DD-r²SCAN and r²SCAN). Each charge's start came from a search of many sites, shapes and spins in r²SCAN and HSE06. HSE06 relaxed those starts. To find two states that a downhill path joins, one charge's structure is then given the other charge and relaxed. Each method relaxed both states at those spins, and followed each along the line through the minima, with closed shells kept unpolarised. Lower electronic states were searched for at both minima's structures, and not at the other points. The points take a looser SCF tolerance than the default, which moved a test's energy by under 0.2 meV. Where the carrier leaves its orbital on the defect, the difference of the two curves is extended as a straight line. Levels have Kumagai and Oba's correction (Phys. Rev. B 89, 195205), and count from that method's own band edges. The ions beyond the cell are added, as a second vibration that a point charge displaces, to the relaxation energies, Huang–Rhys factors, light, barriers and cross-sections. Cross-sections follow Alkauskas, Yan and Van de Walle (Phys. Rev. B 90, 075202), on each method's anharmonic curves. All take HSE06's electron–phonon coupling with the bands within 26 meV of the edge, uncorrected for the cell's charge, and a point charge's Sommerfeld factor at HSE06's harmonic mean mass. That analysis is by our own code. There is no spin–orbit coupling, dispersion term, vibrational entropy or narrowing of the gap by vibrations.", "lab_check": {"result": "This kind missed most of the marks that were set before it was compared with measurements. Only its levels passed. The figures are HSE06's, mostly for Si, Ge and GaN, and no gate oxide or silicon nitride was checked.", "levels": "Passed in HSE06 and DD-r²SCAN, and missed in the other two. 55 of 57 were found, and missed by 0.13 eV on average (10% of the gap), and by up to 0.67. DD-r²SCAN's missed by 0.13, HISS's by 0.18 and r²SCAN's by 0.28. Differences within a host missed by 0.14 eV, which is 90% of their mean size, though those over 0.2 eV had the right sign in 93% of pairs. The only three in oxides (Ga₂O₃ and ZnO) were all about 0.4 eV too shallow (34 to 71% of their depth). HSE06's gaps of GaN and AlN are 8% too narrow, and the other hybrids' 5 to 16% too wide. Oxides' gaps may be further off.", "relaxation_energies": "Missed. 20 were too large by 0.17 eV on average (53% of the measured mean), as an offset and not a factor, and the other hybrids' were larger still. In GaN about 0.07 eV of that comes from how the measured ones are defined. Changes within a host were good to 28%, and those over 0.1 eV had the right sign in 96% of pairs. Ten phonon energies were 37% too low, largely as they leave out the ions beyond the cell.", "light": "Missed. All 16 energies were too low, by 0.45 eV on average (17%; DD-r²SCAN's missed by 12% and HISS's by 11%) and by up to 1.3 in ZnO, though changes over 0.2 eV within a host all had the right sign. Ten widths in GaN were within 11% on average, but their order was unreliable.", "cross_sections": "Missed badly. 30 of 44 got a value. The 16 that release under three times their relaxation energy were off by a median factor of 10, and by up to 10⁵. The other 14 were off by a median factor of about 6,000, and by up to 10¹⁰ or more, nearly all too low, as were all 7 at attractive centres.", "barriers": "Missed. The cross-sections' own had a value for only 11, which missed by 0.02 eV on average, or as much as their size. Of the 16 classical barriers on the curves, 8 were under 0.1 eV, and the rest were 0.12 to 2.3 eV. So a high barrier or a small cross-section here doesn't show that the real capture is slow."}, "known_error": "A random sample, of 69 levels of 25 defects, was repeated in HSE06 in a cell about twice as large, at one k-point. In gaps over 2 eV the levels moved by 0.3% of the gap on average, the relaxation energies by 1.5% of their mean and the barriers by 5% of theirs. In narrower gaps those were 1.3%, 7% and 27%, the last mostly in a few cases. Cross-sections typically moved under twofold, but at worst by over 10⁵ (in Ge). By the later, fuller set of those repeats, about one in nine distances between the minima, and one in seven Huang–Rhys factors, moved by 10% or more. Searching 26 crossings in all coordinates changed their barriers by about 20% of their mean, and lowered 5 by over 0.1 eV. In a small cell, VASP's HSE06 repeated 172 sums of the two relaxation energies to 0.3% of their mean in the wider gaps, and to 0.5% in the narrower. In one more it ended in another electronic state, and was 55% higher. A barrier that rests on an extended curve is rough. Searching 47 defects again, with three times the random moves, found a state that was over 0.1 eV lower at 5 of their 154 stable charges (3%), all in oxides.", "definitions": "Q is the mass-weighted distance along the straight line from the higher charge's minimum (x = 0) to the lower's (x = 1). A charge's relaxation energy is its energy at the other's structure above its own minimum. Its phonon energy is from the cell's curvature along Q about that minimum, and its Huang–Rhys factor counts the phonons in its relaxation. A barrier on the curves is the least classical energy at which the two states meet, with the carrier at its band's edge. Tunnelling or a crossing off the line can make a real activation energy far lower, and a repulsive centre's field adds to it. Marcus's is (released − λ)²/4λ, for the mean relaxation energy λ, where the two are within twofold. A capture is inverted if it releases more than the final charge's relaxation energy. Light's energies are vertical ones, between the level and that band's edge. They're given where they lie in the gap and both charges keep the carrier on the defect, and don't show that it glows. A width is at half height, for a Gaussian. It takes one vibration along the line for all those in the cell, and so is narrower than they would give wherever soft and stiff ones both take part. A cross-section is for direct capture by many phonons alone, into one final structure, and is the coefficient over √(3kT/m), with the density-of-states mass. It leaves out capture through excited or hydrogen-like states, other vibrations, Auger capture and light, so a real one can be far larger. The carrier is taken to be in its band, though many oxides trap holes by themselves. A host's atom between the sites, with an empty site beside it, has sometimes just swung aside by about 1 Å, with its bonds whole. A small v is a vacancy.", "notes_with_values_in_HSE06_unless_they_name_another_method": ["Some of these results are doubtful; see the notes after them."], "band_gap_eV": {"HSE06": 2.86, "DD-r²SCAN": 3.99, "HISS": 4.05, "r²SCAN": 1.78}, "level_above_valence_band_eV": {"HSE06": 0.66, "DD-r²SCAN": 1.15, "HISS": 1.11, "r²SCAN": -0.12}, "distance_between_the_minima_u½Å": {"HSE06": 7.29, "DD-r²SCAN": 7.49, "HISS": 7.54, "r²SCAN": 6.97}, "longest_move_of_an_atom_Å": {"HSE06": 0.55, "DD-r²SCAN": 0.57, "HISS": 0.58, "r²SCAN": 0.53}, "part_of_each_relaxation_energy_from_ions_beyond_the_cell_eV": 0.28, "states": [{"charge": 5, "net_spin_μB": 1, "structure_in_HSE06": "One Sn lies between the sites, with 6 O at 1.92 to 2.36 Å. One S lies 0.99 Å from a 6-fold site of Sn, with 2 O at 1.52 to 1.53 Å. A 3-fold site of O is empty, 3.43 Å from the Sn and 1.83 Å from the S. Those two atoms are 2.94 Å apart.", "relaxation_is_a_rough_one_from_an_extended_curve_in": "r²SCAN", "relaxation_energy_eV": {"HSE06": 1.38, "DD-r²SCAN": 1.45, "HISS": 1.49, "r²SCAN": 1.24}, "phonon_energy_meV": {"HSE06": 17, "DD-r²SCAN": 17, "HISS": 17, "r²SCAN": 17}, "Huang_Rhys_factor": {"HSE06": 67.0, "DD-r²SCAN": 71.0, "HISS": 74.0, "r²SCAN": 59.0}}, {"charge": 4, "net_spin_μB": 0, "structure_in_HSE06": "One Sn lies between the sites, with 4 O at 1.92 to 2.05 Å and 1 S at 2.46 Å. One S lies between the sites, with 2 O at 1.58 Å and 1 Sn at 2.46 Å. A 6-fold site of Sn is empty, 1.43 Å from the Sn and 1.03 Å from the S. A 3-fold site of O is empty, 3.06 Å from the Sn and 1.77 Å from the S. The two empty sites are 2.07 Å apart. Those two atoms are 2.46 Å apart.", "relaxation_energy_eV": {"HSE06": 1.62, "DD-r²SCAN": 1.76, "HISS": 1.86, "r²SCAN": 1.4}, "phonon_energy_meV": {"HSE06": 19, "DD-r²SCAN": 20, "HISS": 20, "r²SCAN": 18}, "Huang_Rhys_factor": {"HSE06": 74.0, "DD-r²SCAN": 79.0, "HISS": 81.0, "r²SCAN": 64.0}}], "electron_capture": {"reaction": "S_O(+5) + e⁻ → S_O(+4)", "centre": "attractive", "energy_released_eV": {"HSE06": 2.21, "DD-r²SCAN": 2.84, "HISS": 2.94, "r²SCAN": 1.9}, "barrier_rests_on_an_extended_curve_in": "HSE06 and r²SCAN", "barrier_on_the_curves_eV": {"r²SCAN": 0.09}, "Marcus's_barrier_eV": {"HSE06": 0.08, "DD-r²SCAN": 0.24, "HISS": 0.24, "r²SCAN": 0.06}, "emitted_light_eV": {"HSE06": 0.59, "DD-r²SCAN": 1.08, "HISS": 1.08, "r²SCAN": 0.49}, "its_width_at_0_K_eV": {"HSE06": 0.43, "DD-r²SCAN": 0.44, "HISS": 0.45}, "direct_multiphonon_cross_section_at_300_K_cm²": {"HSE06": 1.2e-14, "DD-r²SCAN": 3.6e-17, "HISS": 6.8e-17, "r²SCAN": 1.7e-14}, "its_range_among_the_hybrids_in_decades": 2.5, "in_HSE06": {"coupling_eV_per_u½Å": 0.011, "coupling_taken_at": "S_O(+4)", "Sommerfeld_factor_at_300_K": 35.0, "coefficient_at_300_K_cm³_per_s": 2.9e-07, "cross_section_cm²": {"150 K": 1.2e-14, "450 K": 1.3e-14}, "its_activation_energy_near_300_K_eV": 0.01}}, "hole_capture": {"reaction": "S_O(+4) + h⁺ → S_O(+5)", "centre": "repulsive", "energy_released_eV": {"HSE06": 0.66, "DD-r²SCAN": 1.15, "HISS": 1.11, "r²SCAN": -0.12}, "barrier_on_the_curves_eV": {"DD-r²SCAN": 0.03, "HISS": 0.04}, "Marcus's_barrier_eV": {"HSE06": 0.12, "DD-r²SCAN": 0.03, "HISS": 0.05, "r²SCAN": 0.39}, "absorbed_light_that_frees_the_carrier_eV": {"HSE06": 2.27, "DD-r²SCAN": 2.91, "HISS": 2.97, "r²SCAN": 1.29}, "doubts_on_the_cross_section": "A point charge overstates the repulsion of so heavy or weakly screened a carrier.", "direct_multiphonon_cross_section_at_300_K_cm²": {"HSE06": "under 1e-24", "DD-r²SCAN": "under 1e-24", "HISS": "under 1e-24", "r²SCAN": "under 1e-24"}, "in_HSE06": {"coupling_eV_per_u½Å": 0.0048, "coupling_taken_at": "S_O(+5)", "Sommerfeld_factor_at_300_K": 9.3e-11}}, "agreement_between_methods": {"the_level_lies": {"in the gap's lower half": "HSE06, DD-r²SCAN and HISS", "outside the gap": "r²SCAN"}, "the_lower_barrier_on_the_curves_is": {"neither, within 0.05 eV or both too high": "HSE06", "the hole's": "DD-r²SCAN and HISS", "the electron's": "r²SCAN"}, "the_electron's_capture_is": {"inverted": "HSE06, DD-r²SCAN, HISS and r²SCAN"}, "the_hole's_capture_is": {"not inverted": "HSE06, DD-r²SCAN, HISS and r²SCAN"}, "range_of_λ_among_the_hybrids_as_percent_of_its_mean": 11}, "atoms_in_HSE06": {"orbital_that_takes_the_carrier": "By Löwdin's projections at x = 0.4 and one k-point, which can make like atoms differ, it has 49% on S1 (mostly p), 15% on O1 (mostly p), 8% on O2 (mostly p) and 5% on O9 (mostly p), and 2% on the half of the atoms that is furthest from the defect.", "bonds_and_near_distances_that_change_most_Å_from_+5_to_+4": ["Sn1–O7 2.327 → 3.017", "O8–Sn1 2.359 → 3.008", "Sn1–S1 2.940 → 2.460", "Sn6–O7 2.194 → 2.083", "Sn5–O1 2.314 → 2.219", "Sn4–O7 2.181 → 2.088"], "columns": "atom | place at x = 0, in Å from the defect's middle | move to x = 1, in Å | moments at x = 0 and 1, in μB | Bader charges likewise", "nearest_atoms": ["S1 | 0.18 -0.99 0.58 | -0.02 -0.03 -0.06 | 0.51 0.00 | 1.92 1.37", "Sn1 | 0.41 1.94 0.50 | 0.16 -0.53 0.02 | 0.03 0.00 | 2.53 2.45", "O1 | 1.62 -1.48 0.59 | 0.04 -0.05 -0.03 | 0.16 0.00 | -1.33 -1.33", "O2 | -0.41 -1.10 1.99 | -0.02 -0.05 -0.01 | 0.10 0.00 | -1.33 -1.31", "O3 | -1.42 1.32 0.51 | 0.06 0.15 0.00 | 0.02 0.00 | -1.25 -1.28", "O4 | 1.86 3.31 0.51 | -0.19 -0.18 0.00 | 0.00 0.00 | -1.29 -1.30", "O5 | 1.28 1.09 2.10 | 0.09 -0.04 0.17 | 0.03 0.00 | -1.28 -1.29", "O6 | 1.28 1.05 -1.09 | 0.08 -0.04 -0.16 | 0.02 0.00 | -1.28 -1.28", "Sn2 | 0.49 0.18 -2.78 | -0.03 -0.04 -0.06 | 0.00 0.00 | 2.57 2.57", "O7 | -0.46 3.58 -0.90 | -0.11 0.15 -0.13 | 0.00 0.00 | -1.32 -1.32", "O8 | -0.47 3.59 1.93 | -0.11 0.13 0.12 | 0.00 0.00 | -1.32 -1.31", "Sn3 | -2.27 -2.61 -1.07 | 0.03 0.01 0.02 | 0.01 0.00 | 2.57 2.56", "O9 | -1.15 -3.33 0.50 | -0.06 -0.09 0.02 | 0.06 0.00 | -1.27 -1.29", "Sn4 | -2.27 2.37 -1.09 | 0.05 0.07 -0.01 | 0.00 0.00 | 2.63 2.64", "Sn5 | 2.81 -2.45 -1.14 | -0.02 0.01 0.02 | 0.01 0.00 | 2.64 2.64", "Sn6 | 0.31 4.66 -2.65 | -0.02 0.04 -0.01 | 0.00 0.00 | 2.64 2.65"]}, "curves_in_HSE06": {"columns": "x | Q in u½Å | the cell's energy in eV above its own minimum, of S_O(+5) | of S_O(+4). Brackets mark a point that the curve leaves out, as one charge's electrons are changing their state there or before it, and a dash one that wasn't obtained.", "points": ["-0.79 | -5.79 | 2.671 | (4.803)", "-0.64 | -4.67 | 1.462 | (3.583)", "-0.47 | -3.42 | 0.650 | (2.686)", "-0.31 | -2.29 | 0.246 | (2.130)", "0.00 | 0.00 | 0.000 | 1.339", "0.20 | 1.46 | 0.061 | 0.929", "0.40 | 2.92 | 0.213 | 0.579", "0.60 | 4.38 | 0.431 | 0.289", "0.80 | 5.83 | 0.719 | 0.082", "1.00 | 7.29 | 1.104 | 0.000", "1.27 | 9.26 | (1.833) | 0.196", "1.46 | 10.66 | (2.388) | 0.633", "1.66 | 12.11 | – | 1.430", "1.86 | 13.54 | – | 2.630"]}, "host_crystal": {"primitive_cell_Å": ["0.0000 0.0000 3.2007", "4.7596 0.0000 0.0000", "0.0000 4.7596 0.0000"], "supercell_matrix": [[-2, 2, -1], [2, -1, -2], [-2, -2, 1]], "nearest_image_Å": 12.4, "means_over_directions_in_r²SCAN": {"optical_permittivity": 4.12, "static_permittivity": 11.2, "mean_longitudinal_optical_phonon_meV": 79}, "masses_of_one_band_and_valley_in_HSE06": {"electron": {"density_of_states": 0.23, "harmonic_mean": 0.23}, "hole": {"density_of_states": 1.4, "harmonic_mean": 1.4}}}, "notes_on_the_results": {"notes_with_values_in_HSE06_unless_they_name_another_method": ["The search for starts, in HSE06 or r²SCAN, met a state a little under its own lowest S_O(+5), at this charge or another, in which the host had rearranged further or another defect had formed. That state wasn't taken as a start.", "In S_O(+5) an atom has taken another's site.", "In S_O(+4), S has left its site.", "When the search's S_O(+5), which is 0.15 eV above the lowest, was given an electron, it relaxed to a state 0.09 eV above the lowest S_O(+4).", "In HSE06, DD-r²SCAN, HISS and r²SCAN the charge correction of S_O(+5) is large or fits poorly, so the level is less sure.", "In DD-r²SCAN, HISS and r²SCAN the charge correction of S_O(+4) is large or fits poorly, so the level is less sure.", "In r²SCAN the level lies outside the gap, so one of the two charges would give up its carrier to a band."]}, "run_times": ["HSE06 relaxation and search for lower electronic states in our DFT code, 4 runs (120 atoms): 17 to 21 s each on one H100.", "HSE06 in our DFT code: both charges' relaxations, the points of both curves, and the searches for lower electronic states (120 atoms): 169 s on one H100.", "HSE06 relaxation of the perfect supercell, and band edges in the primitive cell, in our DFT code (120 atoms): 16 s on one H200.", "HSE06 electron–phonon couplings with the band edges in our DFT code (120 atoms): 95 s on one H100.", "DD-r²SCAN in our DFT code: both charges' relaxations, the points of both curves, and the searches for lower electronic states (120 atoms): 166 s on one H100.", "DD-r²SCAN relaxation of the perfect supercell, and band edges in the primitive cell, in our DFT code (120 atoms): 12 s on one H200.", "HISS in our DFT code: both charges' relaxations, the points of both curves, and the searches for lower electronic states (120 atoms): 185 s on one H100.", "HISS relaxation of the perfect supercell, and band edges in the primitive cell, in our DFT code (120 atoms): 22 s on one H200.", "r²SCAN in our DFT code: both charges' relaxations, the points of both curves, and the searches for lower electronic states (120 atoms): 639 s on 32 vCPUs (AMD EPYC 9755).", "r²SCAN relaxation of the perfect supercell, and band edges in the primitive cell, in our DFT code (120 atoms): 14 s on 32 vCPUs (Intel Xeon)."]}